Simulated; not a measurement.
{"formula": "K2Zn3RuF12", "space_group": "R-3m", "property": "magnetic ground state among collinear orders", "method": {"name": "r²SCAN", "program": "dft", "known_error": "On insulators without a U in our tests, it told rightly whether a magnet has a net moment or is an antiferromagnet in 124 of 135, missed measured ordered moments by 0.4 μB on average, and gave an order to 9 of 22 that really have none. Its competing phases and elements may have used any of our builds. Put on one zero, their energies agreed within 0.13 meV per atom in nine of ten, but about one magnetic run in fifty ended in another state."}, "notes": ["The moments are spins alone, and a site's is that within a sphere whose radius is about 0.4 of its atom's shortest bond. That holds only a third to three quarters of a 4d or 5d ion's spin.", "A label such as F1 counts that element's sites, in the structure's order."], "caution": "Some of these results are doubtful; see the notes after them.", "values": {"magnetic_order": "ferromagnetic", "kind_of_order_is_decided_in_this_method": false, "net_moment_μB_per_formula_unit": 2.0, "magnetisation_T": 0.083, "site_moments_μB": {"Ru": 1.19, "F1": 0.06}, "list_of_orders": [{"order": "spins opposed in none of the Ru–Ru pairs at 7.22 Å and all at 7.51 Å", "energy_meV_per_magnetic_atom": -0.2}, {"order": "spins opposed in 2/3 of the Ru–Ru pairs at 7.22 Å and 2/3 at 7.51 Å", "energy_meV_per_magnetic_atom": -0.1}, {"order": "spins opposed in 2/3 of the Ru–Ru pairs at 7.22 Å and 1/3 at 7.51 Å", "energy_meV_per_magnetic_atom": -0.1}, {"order": "parallel spins", "energy_meV_per_magnetic_atom": 0}]}, "structure": {"cell": {"a": 7.216, "c": 18.73}, "sites": [["K", "6c", 0, 0, 0.4072], ["Zn", "9d", 0.5, 0, 0.5], ["Ru", "3a", 0, 0, 0], ["F", "18h", 0.1299, 0.8701, 0.9449], ["F", "18h", 0.1353, 0.8647, 0.19]], "relaxed_in": "r²SCAN", "starting_structure": "a calculated one from the Alexandria database"}, "ground_state": {"method": "r²SCAN", "program": "dft", "energy_above_hull_meV_per_atom": 71}, "notes_on_the_results": {"notes": ["By their coarse meshes of k-points, the list's energies can be several meV off.", "The magnetic order is undecided, since the lowest states are too close to rank with confidence. One of them has opposed spins and no net moment, and the values are for another. The spins lie 7.2 Å or more apart and hardly couple, so they would be paramagnetic at all but the lowest temperatures.", "No state is clearly lower than this one, of those found from five collinear starts. The list's distances and energies, per Ru, are from rougher runs with fewer k-points, on the structure relaxed from parallel spins. With the full k-points, and relaxed only where that promised a gain, the best other state lies 0.2 meV per Ru lower. That is so slight that parallel spins are shown by convention. The list leaves out the state without moments, which lies at +1109.", "Without a U, the gap in r²SCAN of a compound with moments on an open d shell can be several times too narrow.", "The ground state leaves out spin–orbit coupling, which is strong on Ru, and can change or remove the moments, and with them the order and any gap."]}}